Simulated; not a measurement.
{"formula": "HgInAlTe2Se2", "space_group": "P1", "property": "relaxed structure and formation energy", "method": {"name": "r²SCAN+rVV10", "program": "dft"}, "notes": ["A learned potential took the relaxation's first steps, and DFT finished it. No distortion of lower symmetry was looked for, except any that an order of spins or orbitals brings, so the crystal may be unstable against one.", "The values with spin–orbit coupling rest on a further run, with no atom moved. All the others leave it out.", "The hull is built from a list of measured and predicted phases of these elements, in the same method. Most of those were relaxed by a learned potential and then loosely by DFT, which in a few left the potential's cell as it was.", "A label such as Te1 counts that element's sites, in the structure's order.", "Our list of phases has no other structure of this formula, so none was compared.", "The gap in r²SCAN+rVV10 is typically 20 to 30% too narrow, by our tests.", "With spin–orbit coupling a gap in r²SCAN+rVV10 is usually too narrow, so it needn't be nearer the real one than the gap without."], "values": {"formation_energy_eV_per_atom": -0.549, "energy_above_hull_meV_per_atom": 48, "cohesive_energy_eV_per_atom": 3.06, "band_gap_eV": 1.27, "gap_is_direct": true, "least_direct_gap_eV": 1.27, "density_g_per_cm3": 5.94, "volume_Å3_per_atom": 30.16, "magnetic_order": "none", "formation_energy_with_spin_orbit_eV_per_atom": -0.55, "band_gap_with_spin_orbit_eV": 1.15, "least_direct_gap_with_spin_orbit_eV": 1.15, "dimensions_of_bonding": 3, "is_polar": true, "nearest_neighbours_Å": {"Al–Se": 2.4, "In–Se": 2.62, "Al–Te": 2.63, "Hg–Se": 2.7}, "neighbours": {"Hg": "2 Se at 2.70 and 2.72 Å and 2 Te at 2.80 and 2.81 Å [HgSe₂Te₂ tetrahedron]", "In": "2 Se at 2.62 Å and 2 Te at 2.80 Å [InSe₂Te₂ tetrahedron, angles 101 to 118°]", "Al": "2 Se at 2.40 Å and 2 Te at 2.63 Å [AlSe₂Te₂ tetrahedron, angles 102 to 115°]", "Te1 and Te2": "1 Al at 2.63 Å, 1 In at 2.80 Å and 1 Hg at 2.80 to 2.81 Å", "Se1 and Se2": "1 Al at 2.40 Å, 1 In at 2.62 Å and 1 Hg at 2.70 to 2.72 Å"}, "lowest_mixture_of_other_formulas": [{"formula": "Hg5In2Te8", "space_group": "I-4m2", "share_of_atoms": 0.357, "formation_energy_eV_per_atom": -0.266, "structure_is_from": "the Materials Project"}, {"formula": "InAlSe3", "space_group": "P6_1", "share_of_atoms": 0.238, "formation_energy_eV_per_atom": -0.847, "structure_is_from": "the Materials Project"}, {"formula": "Al2Se3", "space_group": "Pnma", "share_of_atoms": 0.238, "formation_energy_eV_per_atom": -0.996, "structure_is_by_analogy": true}, {"formula": "HgIn2Te4", "space_group": "I-4", "share_of_atoms": 0.167, "formation_energy_eV_per_atom": -0.376, "structure_is_from": "the Materials Project"}], "energy_above_that_mixture_meV_per_atom": 48}, "structure": {"cell": {"a": 5.911, "b": 6.021, "c": 7.205, "alpha": 113.62, "beta": 113.62, "gamma": 90.2}, "sites": [["Hg", "1a", 0, 0, 0], ["In", "1a", 0.2659, 0.7479, 0.4959], ["Al", "1a", 0.4945, 0.5206, 0.9917], ["Te", "1a", 0.0979, 0.1599, 0.7194], ["Te", "1a", 0.834, 0.3778, 0.2676], ["Se", "1a", 0.4127, 0.8757, 0.248], ["Se", "1a", 0.6249, 0.5919, 0.742]], "relaxed_in": "r²SCAN+rVV10", "before_relaxation": {"source": "a calculated one from the Open Quantum Materials Database", "space_group": "P1", "cell": {"a": 6.025, "b": 6.085, "c": 7.292, "alpha": 113.39, "beta": 113.8, "gamma": 90.07}, "sites": [["Hg", "1a", 0, 0, 0], ["In", "1a", 0.2661, 0.7512, 0.4976], ["Al", "1a", 0.4973, 0.5237, 0.9963], ["Te", "1a", 0.1031, 0.1653, 0.7233], ["Te", "1a", 0.8379, 0.3803, 0.2705], ["Se", "1a", 0.4156, 0.8781, 0.2504], ["Se", "1a", 0.6253, 0.595, 0.7461]]}}, "notes_on_the_results": {"notes": ["Through its 2 Te and 2 Se, Hg shares corners with 4 In and 4 Al. Through its 2 Te and 2 Se, In shares corners with 4 Hg and 4 Al. Through its 2 Te and 2 Se, Al shares corners with 4 Hg and 4 In.", "The formation energy is relative to solid Hg, fcc In, fcc Al, trigonal Te and trigonal Se.", "The Al₂Se₃ in the mixture lies 5 meV per atom below a measured form, which is in space group Cc (COD 2310488).", "No moments survive from a start with parallel spins.", "The band gap is direct, at Γ."], "on_the_method": {"known_error": "On compounds with a large volume per atom in our tests, it missed measured formation enthalpies by 0.06 eV per atom and volumes by 1.7% on average. Its competing phases and elements may have used any of our builds. Put on one zero, their energies agreed within 0.13 meV per atom in nine of ten, but about one magnetic run in fifty ended in another state."}}, "run_times": {"relaxation_and_ground_state": ["The learned potential PET-MAD, first guess at the structure, which DFT may not use (7 atoms): 12 s on 4 vCPUs (AMD EPYC).", "r²SCAN+rVV10 single point, 2 runs (7 atoms): 16 s (36 k-points) and 50 s (48 k-points, spin-polarised) on 4 vCPUs (Intel Xeon).", "r²SCAN+rVV10 single point (7 atoms, 180 k-points): 18 s on 16 vCPUs (Intel Xeon).", "r²SCAN+rVV10 relaxation (7 atoms, 48 k-points, 6 steps): 12 s on 16 vCPUs (Intel Xeon).", "r²SCAN+rVV10 single point with band energies (7 atoms, 48 k-points, bands at 196 k-points): 12 s on 16 vCPUs (Intel Xeon).", "r²SCAN+rVV10 single point with band energies (7 atoms, 48 k-points, bands at 7 k-points): 13 s on 4 vCPUs (Intel Xeon).", "r²SCAN+rVV10+SOC single point with band energies, 2 runs (7 atoms, 36 k-points): 14 s (bands at 12 k-points) and 19 s (with a search for the band edges over many further k-points) on 16 vCPUs (Intel Xeon).", "Together these used 26 vCPU-minutes."]}}